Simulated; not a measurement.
{"formula": "Y2RhAu3Ga4", "space_group": "P-4m2", "property": "Mössbauer parameters", "of": {"nucleus": "197Au"}, "method": {"name": "r²SCAN", "program": "dft", "known_error": "Those of linear gold(I) were 11 to 38% too small, and those of square-planar gold(III) up to 1.9 mm/s off, most of all where the measured one is near zero."}, "notes": ["Spin–orbit coupling is left out, which can move the gradients at and beside Au. In our tests it moved some heavy elements' by next to nothing, and Bi's in Bi₂Se₃ by over half.", "The line was fitted to shifts from −1.47 to +2.45 mm/s, so one outside that range may be further off."], "caution": "Some of these results are doubtful; see the notes after them.", "values": {"sites": {"Au1": {"isomer_shift_mm_per_s": null, "quadrupole_splitting_mm_per_s": 0.51, "Vzz_1e21_V_per_m2": 4.81, "asymmetry": 0, "Vzz_axis": "along c"}, "Au2": {"isomer_shift_mm_per_s": null, "quadrupole_splitting_mm_per_s": -0.47, "Vzz_1e21_V_per_m2": -4.25, "asymmetry": 0.48, "Vzz_axis": "along c (towards a neighbouring Ga)"}}}, "structure": {"cell": {"a": 4.124, "c": 11.104}, "sites": [["Y", "2g", 0, 0.5, 0.245], ["Rh", "1a", 0, 0, 0], ["Au", "1b", 0.5, 0.5, 0], ["Au", "2g", 0, 0.5, 0.6444], ["Ga", "1c", 0.5, 0.5, 0.5], ["Ga", "1d", 0, 0, 0.5], ["Ga", "2g", 0, 0.5, 0.8683]], "relaxed_in": "r²SCAN", "starting_structure": "a calculated one from the Alexandria database"}, "ground_state": {"method": "r²SCAN", "program": "dft", "energy_above_hull_meV_per_atom": 48, "magnetic_order": "none"}, "notes_on_the_results": {"notes": ["The parameters are for atoms at rest. Velocities are for the γ ray of 77.3 keV. The splitting has the sign of eQVzz, for the ground level's tabulated quadrupole moment Q of +547 mb (Stone, IAEA, INDC(NDS)-0833, 2021). A site's number counts its element's sites in the structure's order.", "At Au1 the isomer shift comes out as +2.80 mm/s.", "At Au2 the isomer shift comes out as +4.66 mm/s.", "At Au2, a coarser mesh of k-points changes the quadrupole splitting by 0.03 mm/s.", "By Löwdin's projections in the DFT code, Au1's d orbitals hold 9.51 electrons, and dxy + dx²−y² − (dxz + dyz)/2 − dz² is −0.01, with z along the axis of Vzz; Au2's d orbitals hold 9.53 electrons, and dxy + dx²−y² − (dxz + dyz)/2 − dz² is +0.01, with z along the axis of Vzz. These counts move charge from anions to cations, so they compare only between sites with like neighbours, and to about 0.03 electron. A positive imbalance makes Vzz more positive, but uneven p orbitals, which aren't counted, often outweigh it.", "The isomer shift is against a source in Pt, from the density at the nucleus by a straight line that is fitted to the measured shifts of 12 sites. It misses those by nearly a fifth of their range, so the shift isn't given as a value."]}, "run_times": {"this_property": ["r²SCAN single point with electric field gradients (10 atoms, 1,960 k-points): 67 s on 4 vCPUs (Intel Xeon).", "r²SCAN single point with electric field gradients on a coarser k-mesh as a check (10 atoms, 968 k-points): 41 s on 4 vCPUs (Intel Xeon).", "r²SCAN single point (10 atoms, 432 k-points): 40 s on 4 vCPUs (AMD EPYC).", "Together these used 9.9 vCPU-minutes."]}}